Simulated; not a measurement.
{"formula": "SrGeTeO6", "space_group": "P312", "property": "point defect", "of": {"defect": "Sb on Ge's site"}, "method": {"name": "r²SCAN supercell at one k-point, searched from several starting structures in PBEsol, relaxed in VASP, given its energies by single points in our DFT code, corrected for its size, and set against HSE06's band edges", "program": "VASP 6.6.1 for the supercells' structures, with our DFT code for their energies, our DFT code for the band edges and the permittivity, and pydefect 0.10.1 for the correction", "known_error": "Twenty donors' levels were 0.15 eV from measured ones on average, but the seven deeper than 0.1 eV were 0.4 off and the worst 1.4; formation energies were 0.5 eV off for Schottky and Frenkel pairs, nearly all in halides, and a like calculation of neutral oxygen vacancies was 0.8 eV off. All those tests but the oxygen vacancies' had VASP's energies for the supercells, and not our DFT code's. The cells weren't relaxed again in our DFT code, which would usually change the energies only slightly."}, "notes": ["Charges from +1 to −1 were calculated, in a supercell of 72 atoms whose images lie 10.2 Å apart. There, at one mean-value k-point, away from Γ, VASP relaxed ten defect structures with PBEsol, and then, with r²SCAN, the best at each charge that the defect held. A relaxation stops, often at its first step in the second functional, once it is predicted to gain under 4 meV more in the first or 8 meV in the second, and that gain is counted. One that runs out of steps may have up to 50 meV left. The size correction (after Kumagai and Oba) uses a static permittivity of 6.9 to 10.1 by axis.", "The remaining notes are on the crystal's structure and ground state.", "The gap in r²SCAN is typically 20 to 30% too narrow, by our tests."], "caution": "Some of these results are doubtful; see the notes after them.", "structure": {"cell": {"a": 5.079, "c": 5.442}, "sites": [["Sr", "1a", 0, 0, 0], ["Ge", "1d", "1/3", "2/3", 0.5], ["Te", "1f", "2/3", "1/3", 0.5], ["O", "6l", 0.004, 0.3823, 0.6977]], "relaxed_in": "r²SCAN", "starting_structure": "a measured one from the Crystallography Open Database"}, "values": {"host_band_gap_eV": 5.13, "stable_charges": [1, 0], "further_charges_may_be_stable": true, "transition_levels": [{"charges": "+1/0", "above_valence_band_eV": null, "below_conduction_band_eV": null}], "formation_energy_with_fermi_level_at_valence_band_top_eV": {"+1": -2.83, "0": null, "-1": 6.46}, "formation_energy_with_fermi_level_in_mid_gap_eV": -0.26, "growth_for_these_energies": {"favours_the_defect": "most", "chemical_potentials_from_elements_at_0_K_eV": {"Sb": -2.94, "Ge": -3.78}, "in_equilibrium_with": ["solid SrTeO₄ from the Materials Project", "solid SrSb₂O₆ from the Materials Project", "solid SrTe₃O₈ from the Materials Project"]}, "unpaired_electrons": {"+1": 0, "0": 1}}, "ground_state": {"method": "r²SCAN", "program": "our DFT code", "energy_above_hull_meV_per_atom": 0, "magnetic_order": "none"}, "notes_on_the_results": {"notes": ["Aligned by the mean electrostatic potential, HSE06's valence-band top lies 0.84 eV below r²SCAN's, and its conduction-band bottom 0.33 eV above r²SCAN's, whose gap is 3.96 eV with the supercell's settings. These values leave out spin–orbit coupling, which hardly changes the ground state's gap. Unless it is said below, a deep level stays put while those edges move, so its depth changes by that edge's shift.", "The formation energies and levels are from single points in our DFT code with r²SCAN, at the same k-point, on the structures that VASP relaxed: the perfect cell's and the defect's at charges of +1, 0 and −1, and also as the trapped electron distorts it. The elements' energies are our DFT code's too, as the chemical potentials are. The structures, the spins, the orbitals that decide which states count and the relaxation that follows a capture are VASP's. So are r²SCAN's own gap and band edges above.", "It isn't known whether the defect can turn negative.", "At a charge of +1, it has 6 O at 1.98 Å, where Ge had 6 O at 1.90 Å. At a charge of 0 the defect has the localised electron. 27% of its orbital is on one Te, with 65% in all on six O nearby. The Te's 6 bonds to O, of 1.91 to 1.96 Å, lengthen by between 0.07 and 0.17 Å.", "At a charge of −1 it or the atoms near it can rearrange, but the best such structure that was found misses being stable by 0.29 eV where it comes nearest: it has 6 O at 1.91 to 2.02 Å, where Ge had 6 O at 1.90 Å.", "The following capture's numbers are only for information, and aren't settled, since the energy of one of its two charges isn't. At a charge of 0 the defect can capture a hole from the valence-band top, which frees 3.86 eV. The atoms then move, by 1.7 amu^½ Å in mass-weighted distance, and give 1.50 eV to phonons, so the emission peaks at 2.36 eV. Of that relaxation, 0.39 eV is the correction for the cell's size, mostly for the ions' polarisation beyond it. The motion and its forces are only those within the cell. By the forces that set off that motion, the phonons' mean energy is 69 meV, and so the Huang–Rhys factor is 22. That makes the band 0.75 eV wide at half its height in the cold, and 0.81 eV at 300 K. The two states' parabolas cross 0.93 eV up, which is the classical barrier to capture without light. Any error in HSE06's gap passes into these energies.", "At a charge of 0 the electron is loosely trapped. In our tests such ones came out up to 1.1 eV deeper than in HSE06, so that charge's energy and levels aren't settled.", "These numbers aren't settled, and are only for information. With the Fermi level at the valence-band top, the formation energy came out at 1.03 eV at a charge of 0. A localised carrier's energy is from an orbital of the distorted cell without it, and moves with its band edge from r²SCAN to HSE06. Counted from the valence-band top, the runs put the level (+1/0) at 3.86 eV.", "O₂ is taken as no richer than at 1000 K and 1 bar, and all else is at 0 K. With the Fermi level less than 2.83 eV above the valence-band top its energy is below zero, so it would form until it had pushed the Fermi level back.", "Only the nearest neighbours are listed, so longer bonds may be left out. HSE06 often makes so wide a gap too narrow, by a few tenths of an eV or, in the widest, by over 2 eV, so levels may lie further from one edge or both than is given, and one just inside the true gap may be missed. The edges' error also passes into the formation energies of charged states, and of those with a shallow or localised carrier."]}, "run_times": {"this_property": ["Our DFT code, r²SCAN single point, 6 runs: from 11 s (9 atoms, 81 k-points) to 53 s (72 atoms, 1 k-point) on 4 vCPUs, summing to 2.6 min.", "Our DFT code, HSE06 single point with band energies (9 atoms, 4×4×4 k-mesh, bands at 1 k-point): 19 s on 16 vCPUs (AMD EPYC).", "Our DFT code, r²SCAN single point with band energies, 2 runs (9 atoms, 6×6×6 k-mesh): 9 s (bands at 18 k-points) and 11 s (bands at 4 k-points) on 4 vCPUs.", "Our DFT code, r²SCAN DFPT Γ-point phonons, permittivity and Born charges with their ground state (9 atoms, 81 k-points, further k-points of its own for the field's response): 14 s on 16 vCPUs (AMD EPYC).", "pydefect, finite-size charge corrections, 14 runs: 2 to 4 s each on 4 vCPUs (AMD EPYC), summing to 32 s.", "Its runs, timed or not, include those on the perfect crystal, and any on an element, but not those behind its hull of competing phases."]}}